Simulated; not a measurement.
{"formula": "TiTa2P", "space_group": "Cmcm", "property": "relaxed structure and formation energy", "method": {"name": "r²SCAN", "program": "dft", "known_error": "On compounds other than oxides and halides in our tests, it missed measured formation enthalpies by 0.06 eV per atom and volumes by 1.6% on average. Its competing phases and elements may have used any of our builds. Put on one zero, their energies agreed within 0.13 meV per atom in nine of ten, but about one magnetic run in fifty ended in another state."}, "notes": ["A learned potential took the relaxation's first steps, and DFT finished it. No distortion of lower symmetry was looked for, except any that an order of spins or orbitals brings, so the crystal may be unstable against one.", "The values with spin–orbit coupling rest on a further run, with no atom moved. All the others leave it out.", "The hull is built from a list of measured and predicted phases of these elements, in the same method. Most of those were relaxed by a learned potential and then loosely by DFT, which in a few left the potential's cell as it was.", "In our tests the cohesive energies of 22 transition metals missed by 0.4 eV per atom on average, and a compound carries its elements' errors in proportion.", "The states at the Fermi level are averaged over about 0.1 eV.", "The formation energy is relative to ω-Ti (lower in r²SCAN than its usual form), bcc Ta and black P (measured enthalpies usually start from red P or else from white P, which lies higher).", "Our list of phases has no other structure of this formula, so none was compared."], "structure": {"cell": {"a": 3.412, "b": 9.615, "c": 7.901}, "sites": [["Ti", "4c", 0, 0.0437, 0.25], ["Ta", "8f", 0, 0.3572, 0.0541], ["P", "4c", 0, 0.7516, 0.25]], "relaxed_in": "r²SCAN", "before_relaxation": {"source": "a calculated one from the Alexandria database", "space_group": "Cmcm", "cell": {"a": 3.423, "b": 9.657, "c": 7.928}, "sites": [["Ti", "4c", 0, 0.0439, 0.25], ["Ta", "8f", 0, 0.3578, 0.0543], ["P", "4c", 0, 0.7511, 0.25]]}}, "values": {"formation_energy_eV_per_atom": -0.729, "energy_above_hull_meV_per_atom": 44, "cohesive_energy_eV_per_atom": 6.72, "band_gap_eV": 0.0, "states_at_fermi_level_per_eV_per_atom": 0.48, "unenhanced_sommerfeld_coefficient_mJ_per_K2_per_mol_of_atoms": 1.12, "density_g_per_cm3": 11.29, "volume_Å3_per_atom": 16.2, "magnetic_order": "none", "formation_energy_with_spin_orbit_eV_per_atom": -0.732, "band_gap_with_spin_orbit_eV": 0.0, "states_at_fermi_level_with_spin_orbit_per_eV_per_atom": 0.49, "dimensions_of_bonding": 3, "is_polar": false, "nearest_neighbours_Å": {"Ta–P": 2.52, "Ti–P": 2.63}, "neighbours": {"Ti": "3 P (2 at 2.63 and 1 at 2.81 Å), 10 Ta (4 at 2.92, 4 at 3.10 and 2 at 3.39 Å) and 2 Ti at 3.41 Å", "Ta": "3 P (2 at 2.52 and 1 at 2.62 Å), 6 Ta at 2.81 to 3.41 Å and 5 Ti (2 at 2.92, 2 at 3.10 and 1 at 3.39 Å)", "P": "6 Ta (4 at 2.52 and 2 at 2.62 Å) and 3 Ti (2 at 2.63 and 1 at 2.81 Å)"}, "lowest_mixture_of_other_formulas": [{"formula": "Ta3P", "space_group": "P4_2/nbc", "share_of_atoms": 0.5, "formation_energy_eV_per_atom": -0.669, "structure_is_from": "the Materials Project"}, {"formula": "Ti2P", "space_group": "Pnma", "share_of_atoms": 0.375, "formation_energy_eV_per_atom": -1.165, "structure_is_from": "OQMD"}, {"formula": "Ta", "space_group": "P-42_1m", "share_of_atoms": 0.125, "formation_energy_eV_per_atom": -0.01, "lies_below_the_elements_reference": true, "structure_is_from": "the Materials Project"}], "energy_above_that_mixture_meV_per_atom": 44}, "notes_on_the_results": {"notes": ["Through its 3 P, Ti shares edges with 2 Ta, and corners with 6 Ti (Ti–P–Ti 81 to 140°) and 14 Ta. Through its 3 P, Ta shares edges with 1 Ti and 3 Ta, and corners with 7 Ti and 9 Ta (Ta–P–Ta 85 to 136°).", "No lower state came from starting with parallel or opposed spins."]}, "run_times": {"relaxation_and_ground_state": ["The learned potential PET-MAD, first guess at the structure, which DFT may not use (8 atoms): 20 s on 4 vCPUs (AMD EPYC).", "r²SCAN single point, 8 runs (8 atoms): from 9 s (240 k-points, light settings) to 20 s (240 k-points, spin-polarised, light settings) on 4 vCPUs (AMD EPYC), summing to 1.9 min.", "r²SCAN single point, 4 runs (16 atoms, spin-polarised, light settings): from 10 s (120 k-points) to 13 s (144 k-points) on 16 vCPUs (AMD EPYC), summing to 47 s.", "r²SCAN relaxation, 2 runs (8 atoms): 10 s (750 k-points, 5 steps) and 12 s (288 k-points, 7 steps) on 16 vCPUs (AMD EPYC).", "r²SCAN single point with band energies (8 atoms, 400 k-points, bands at 292 k-points): 8 s on 16 vCPUs (AMD EPYC).", "r²SCAN single point with density of states (8 atoms, 144 k-points, 1,152-point k-mesh for the density of states): 13 s on 4 vCPUs (AMD EPYC).", "r²SCAN+SOC single point with density of states (8 atoms, 144 k-points, 1,152-point k-mesh for the density of states): 18 s on 16 vCPUs (AMD EPYC).", "Together these used 35 vCPU-minutes."]}}